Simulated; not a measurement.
{"material": "Ru₂B₃ on Si(110)", "family": "metallic compounds on silicon and germanium", "design": {"semiconductor": "Si", "face": "(110)", "contact": "Ru2B3"}, "name": "Ru₂B₃ on Si(110)", "semiconductor": "Si", "semiconductor_face": "(110)", "contact": "Ru2B3", "contact_structure": "relaxed from COD 1510952", "contact_space_group": "P6_3/mmc", "spin": "none, so any magnetic order is left out", "terminating_element": null, "segregated_element": null, "method": "Periodic cells of alternating semiconductor and contact, each with two interfaces and its own orientation of the contact, which takes the strain. The learned potential PET-MAD chose each cell's endings and arrangement. Our DFT code then relaxed all but the semiconductor's middle in r²SCAN (PAW, 480 eV). A barrier joins r²SCAN's Fermi level to the bulk's HSE06 band edges through the electrostatic potential in that middle, with spin–orbit coupling in the valence edge. It and the interface energy are means of the cell's two interfaces. The interface energy is against the bulk semiconductor and the strained contact, whose strain energy is the learned potential's, at the chemical potentials given, which are in the middle of any range that is left free, and against the pure element for any added atoms. That with no reservoir has each cell at the potentials that favour it least, of those that the two crystals allow. A relaxation has settled once its forces are under 0.12 eV/Å and the next step promises under 0.03 eV, or once they are under 0.35 eV/Å and two steps have gained under 0.03 eV.", "check_against_measurements": {"summary": "This method failed its comparison with measurements on such contacts. Against published barriers of 12 compound contacts on Si and Ge, half of them sputtered nitrides and most with one reading, it was 0.30 eV off (root mean square). The difference between two contacts was 0.36 eV off, which is worse than the 0.26 eV of predicting none, and had the right sign in only 7 of 18 pairs that differ by 0.2 eV or more. Three of the nitrides, including the worst miss, had an amorphous layer at the interface, which the calculation lacks, but it fails without them too. SiGe and interface energies are unchecked. So these values are this method's, and aren't known to be a real contact's.", "properties": {}}, "notes": ["every interface is clean and at 0 K; the search lets the outer 3 to 4 Å of each crystal mix, which for a reactive metal can take up most or all of the contact, as that may be only 11 Å thick", "the search is short and can miss the lowest arrangement, and the barriers have no image lowering or band bending", "the k-mesh is shifted to leave out the zone's centre, so states at a band's very edge aren't sampled; a negative barrier means that the Fermi level lies in the band, and its size is rough", "VASP supplied the band edges' small steps from the k-mesh to the true extrema, and the spin–orbit shift"], "caution": "Some of these results are doubtful; see the notes after them.", "electron_barrier_eV": 0.28, "hole_barrier_eV": 0.84, "hse06_band_gap_eV": 1.12, "interface_energy_J_per_m2": 1.07, "interface_energy_with_no_reservoir_J_per_m2": 1.59, "values_are": "means over the cells", "cells_without_a_result": 0, "barrier_standard_error_eV": 0.14, "barrier_standard_error_is": "from the 0.14 eV by which such a contact's cells usually scatter", "chemical_potentials_against_the_elements_eV": {"Si": 0.0, "Ru": -0.45, "B": -0.3}, "cells": [{"contact_face": "(0001)", "contact_strains_percent": [5.2, -1.4], "area_angstrom2": 83.7, "formula": "B99Ru78Si97", "electron_barrier_eV": 0.28, "hole_barrier_eV": 0.84, "interface_energy_J_per_m2": 1.07, "rough_electron_barriers_at_the_semiconductors_upper_and_lower_faces_from_the_field_in_its_middle_eV": [0.18, 0.39], "depth_of_the_deepest_atom_whose_bonding_differs_from_the_bulks_angstrom": 5.8, "k_mesh": [4, 4, 1], "largest_force_eV_per_angstrom": 0.108, "relaxation_settled": true, "thickest_mixed_layer_angstrom": 2.0, "contact_atoms": 177, "contact_atoms_over_3.6_angstrom_from_the_semiconductors": 132, "structure_from_the_learned_potential": {"lattice_angstrom": [[7.693, 0.0, 0.0], [0.0, 10.879, 0.0], [1.268, 3.716, 42.539]], "species": ["Ru", "Ru", "Ru", "Ru", "Ru", "Ru", "Ru", "Ru", "Ru", "Ru", "Ru", "B", "B", "B", "B", "B", "B", "B", "B", "B", "B", "B", "Ru", "Ru", "Ru", "Ru", "Ru", "Ru", "Ru", "Ru", "Ru", "Ru", "Ru", "Si", "Si", "Si", "Si", "Si", "Si", "Si", "Si", "Si", "Si", "Si", "Ru", "Si", "Si", "Si", "Si", "Si", "Si", "Si", "Si", "Si", "Si", "Si", "Si", "Si", "Si", "Si", "Si", "Si", "Si", "Si", "Si", "Si", "Si", "Si", "Si", "Si", "Si", "Si", "Si", "Si", "Si", "Si", "Si", "Si", "Si", "Si", "Si", "Si", "Si", "Si", "Si", "Si", "Si", "Si", "Si", "Si", "Si", "Si", "Si", "Si", "Si", "Si", "Si", "Si", "Si", "Si", "Si", "Si", "Si", "Si", "Si", "Si", "Si", "Si", "Si", "Si", "Si", "Si", "Si", "Si", "Si", "Si", "Si", "Si", "Si", "Si", "Si", "Si", "Si", "Si", "Si", "Si", "Si", "Si", "Si", "Si", "Si", "Ru", "Ru", "Ru", "Ru", "Ru", "Ru", "Ru", "Ru", "Ru", "Ru", "Ru", "B", "B", "B", "B", "B", "B", "B", "B", "B", "B", "B", "B", "B", "B", "B", "B", "B", "B", "B", "B", "B", "B", "Ru", "Ru", "Ru", "Ru", "Ru", "Ru", "Ru", "Ru", "Ru", "Ru", "Ru", "B", "B", "B", "B", "B", "B", "B", "B", "B", "B", "B", "Ru", "Ru", "Ru", "Ru", "Ru", "Ru", "Ru", "Ru", "Ru", "Ru", "Ru", "B", "B", "B", "B", "B", "B", "B", "B", "B", "B", "B", "B", "B", "B", "B", "B", "B", "B", "B", "B", "B", "B", "Ru", "Ru", "Ru", "Ru", "Ru", "Ru", "Ru", "Ru", "Ru", "Ru", "Ru", "B", "B", "B", "B", "B", "B", "B", "B", "B", "B", "B", "Ru", "Ru", "Ru", "Ru", "Ru", "Ru", "Ru", "Ru", "Ru", "Ru", "Ru", "B", "B", "B", "B", "B", "B", "B", "B", "B", "B", "B", "B", "B", "B", "B", "B", "B", "B", "B", "B", "B", "B"], "cartesian_positions_angstrom": [[6.006, 7.605, -14.64], [0.413, 5.624, -14.646], [3.915, 9.587, -14.615], [2.512, 3.642, -14.625], [5.309, 4.628, -14.622], [3.208, 6.614, -14.672], [1.111, 8.603, -14.626], [7.411, 2.66, -14.607], [4.611, 1.675, -14.6], [6.708, 10.586, -14.606], [1.818, 0.683, -14.597], [7.642, 7.28, -13.219], [6.954, 4.298, -13.202], [5.561, 9.261, -13.168], [2.065, 5.298, -13.236], [4.145, 3.318, -13.176], [4.836, 6.263, -13.244], [1.358, 2.322, -13.178], [3.465, 0.346, -13.168], [6.238, 1.381, -13.168], [0.643, 10.261, -13.18], [2.741, 8.263, -13.217], [5.978, 7.541, -11.865], [0.431, 5.626, -11.871], [2.505, 3.664, -11.821], [5.316, 4.648, -11.802], [3.898, 9.551, -11.804], [7.43, 2.683, -11.774], [4.609, 1.688, -11.769], [1.102, 8.597, -11.82], [3.203, 6.608, -11.93], [6.728, 10.654, -11.797], [1.836, 0.67, -11.773], [4.795, 6.256, -10.082], [5.629, 9.224, -10.284], [7.63, 7.265, -10.233], [7.056, 4.408, -10.124], [4.138, 3.388, -10.151], [1.419, 2.306, -10.094], [2.074, 5.357, -10.157], [6.244, 1.479, -10.009], [3.504, 11.178, -10.069], [0.645, 10.297, -10.094], [2.728, 8.139, -10.093], [3.013, 6.38, -8.275], [5.804, 2.601, -7.804], [0.425, 6.752, -8.032], [5.462, 6.951, -7.839], [3.809, 10.342, -7.814], [3.77, 3.928, -7.871], [1.777, 2.693, -7.778], [5.771, 9.175, -8.054], [7.614, 4.14, -7.786], [0.299, 9.764, -7.8], [5.747, 6.575, -5.589], [5.834, 1.408, -5.771], [1.974, 6.804, -5.84], [1.882, 1.454, -5.761], [0.057, 0.044, -5.753], [0.024, 5.405, -5.741], [3.841, 0.223, -5.655], [3.814, 5.325, -5.831], [2.311, 8.556, -7.65], [0.0, 9.519, -3.846], [0.0, 4.08, -3.846], [3.846, 9.519, -3.846], [3.846, 4.08, -3.846], [1.923, 2.72, -3.846], [1.923, 8.159, -3.846], [5.77, 2.72, -3.846], [5.77, 8.159, -3.846], [1.923, 1.36, -1.923], [1.923, 6.8, -1.923], [5.77, 1.36, -1.923], [5.77, 6.8, -1.923], [3.846, 5.44, -1.923], [3.846, 0.0, -1.923], [0.0, 5.44, -1.923], [0.0, 0.0, -1.923], [3.846, 4.08, 0.0], [3.846, 9.519, 0.0], [0.0, 4.08, 0.0], [0.0, 9.519, 0.0], [5.77, 8.159, 0.0], [5.77, 2.72, 0.0], [1.923, 8.159, 0.0], [1.923, 2.72, 0.0], [5.77, 6.8, 1.923], [5.77, 1.36, 1.923], [1.923, 6.8, 1.923], [1.923, 1.36, 1.923], [0.0, 0.0, 1.923], [0.0, 5.44, 1.923], [3.846, 0.0, 1.923], [3.846, 5.44, 1.923], [0.0, 9.519, 3.846], [0.0, 4.08, 3.846], [3.846, 9.519, 3.846], [3.846, 4.08, 3.846], [1.923, 2.72, 3.846], [1.923, 8.159, 3.846], [5.77, 2.72, 3.846], [5.77, 8.159, 3.846], [1.936, 1.27, 5.676], [1.906, 6.862, 5.815], [5.729, 1.351, 5.763], [5.802, 6.8, 5.846], [3.805, 5.502, 5.792], [3.862, -0.021, 5.741], [0.023, 5.428, 5.741], [-0.015, 0.037, 5.733], [5.938, 8.291, 7.723], [3.634, 4.064, 7.638], [5.567, 2.735, 7.656], [7.668, 3.77, 7.45], [3.974, 9.575, 7.692], [1.933, 2.451, 7.644], [1.968, 8.29, 7.781], [7.499, 5.442, 9.015], [7.755, 9.792, 7.768], [1.702, 9.432, 9.967], [1.458, 6.859, 9.697], [5.434, 5.498, 9.906], [2.268, 1.478, 9.839], [3.94, 7.368, 9.815], [4.384, 10.332, 9.89], [3.106, 4.449, 9.914], [7.275, 0.268, 9.803], [5.259, 2.286, 9.918], [6.512, 8.231, 10.001], [0.286, 3.348, 10.018], [0.548, 8.028, 11.646], [3.345, 8.993, 11.661], [1.22, 0.13, 11.648], [3.986, 1.099, 11.632], [6.1, 9.982, 11.626], [4.723, 4.007, 11.651], [1.938, 3.102, 11.661], [2.678, 6.077, 11.668], [5.416, 7.041, 11.743], [6.83, 2.027, 11.664], [7.504, 5.105, 11.672], [4.456, 10.329, 13.024], [2.362, 1.438, 13.04], [1.672, 9.346, 13.029], [7.264, 0.414, 13.037], [5.175, 2.385, 13.036], [6.574, 8.351, 13.054], [3.079, 4.392, 13.039], [3.776, 7.36, 13.074], [0.255, 3.42, 13.017], [5.869, 5.359, 13.044], [0.982, 6.364, 13.016], [4.024, 1.102, 13.812], [1.235, 0.118, 13.823], [3.328, 9.02, 13.839], [6.122, 10.007, 13.819], [0.538, 8.03, 13.829], [4.733, 4.05, 13.827], [1.928, 3.09, 13.827], [6.833, 2.084, 13.823], [2.634, 6.047, 13.84], [5.433, 7.034, 13.88], [7.529, 5.063, 13.828], [5.88, 5.376, 15.215], [3.083, 4.393, 15.207], [0.282, 3.408, 15.2], [6.582, 8.359, 15.214], [3.777, 7.365, 15.224], [0.982, 6.373, 15.201], [7.278, 0.438, 15.204], [4.477, 10.334, 15.199], [1.682, 9.346, 15.204], [5.18, 2.41, 15.203], [2.38, 1.433, 15.202], [7.517, 5.052, 16.609], [4.718, 4.06, 16.61], [1.919, 3.078, 16.606], [0.524, 8.021, 16.609], [5.42, 7.03, 16.616], [2.619, 6.041, 16.612], [1.221, 0.112, 16.606], [6.115, 10.002, 16.608], [3.318, 9.014, 16.612], [6.817, 2.086, 16.606], [4.017, 1.099, 16.605], [5.879, 5.383, 18.017], [3.081, 4.395, 18.013], [0.284, 3.406, 18.011], [6.578, 8.352, 18.014], [3.78, 7.362, 18.018], [0.983, 6.373, 18.012], [7.277, 0.441, 18.01], [4.479, 10.331, 18.009], [1.681, 9.342, 18.011], [5.179, 2.417, 18.011], [2.381, 1.43, 18.01], [7.527, 5.057, 19.398], [4.73, 4.068, 19.398], [1.932, 3.079, 19.396], [0.534, 8.024, 19.396], [5.429, 7.035, 19.398], [2.632, 6.046, 19.398], [1.232, 0.113, 19.393], [6.128, 10.002, 19.393], [3.331, 9.013, 19.394], [6.827, 2.09, 19.395], [4.029, 1.102, 19.393], [5.868, 5.376, 20.177], [3.071, 4.388, 20.176], [0.273, 3.399, 20.175], [6.567, 8.344, 20.174], [3.77, 7.355, 20.177], [0.973, 6.366, 20.175], [7.266, 0.432, 20.172], [4.468, 10.323, 20.171], [1.672, 9.334, 20.172], [5.168, 2.41, 20.174], [2.37, 1.421, 20.172], [7.515, 5.047, 21.564], [4.717, 4.059, 21.564], [1.919, 3.07, 21.562], [0.521, 8.014, 21.559], [5.417, 7.025, 21.562], [2.619, 6.036, 21.563], [1.22, 0.104, 21.556], [6.116, 9.994, 21.556], [3.318, 9.004, 21.556], [6.815, 2.082, 21.56], [4.017, 1.093, 21.557], [5.88, 5.382, 22.966], [3.083, 4.394, 22.967], [0.285, 3.407, 22.966], [6.579, 8.349, 22.96], [3.782, 7.359, 22.962], [0.984, 6.371, 22.965], [7.278, 0.441, 22.959], [4.48, 10.33, 22.957], [1.682, 9.34, 22.958], [5.181, 2.419, 22.963], [2.382, 1.43, 22.96], [7.513, 5.051, 24.374], [4.717, 4.063, 24.374], [1.919, 3.077, 24.371], [0.521, 8.014, 24.364], [5.416, 7.025, 24.368], [2.618, 6.037, 24.372], [1.222, 0.108, 24.36], [6.118, 9.995, 24.357], [3.318, 9.004, 24.357], [6.816, 2.088, 24.367], [4.018, 1.1, 24.36], [5.866, 5.38, 25.763], [3.07, 4.392, 25.766], [0.27, 3.406, 25.761], [6.567, 8.344, 25.748], [3.768, 7.355, 25.749], [0.971, 6.368, 25.759], [7.266, 0.438, 25.742], [4.468, 10.326, 25.728], [1.67, 9.336, 25.738], [5.168, 2.417, 25.756], [2.369, 1.429, 25.749], [7.524, 5.064, 26.547], [4.73, 4.071, 26.548], [1.928, 3.088, 26.544], [0.534, 8.025, 26.532], [5.426, 7.034, 26.538], [2.631, 6.046, 26.543], [1.231, 0.116, 26.525], [6.13, 10.003, 26.517], [3.328, 9.011, 26.518], [6.829, 2.097, 26.54], [4.029, 1.11, 26.524]]}, "structure_relaxed_in_r2scan": {"lattice_angstrom": [[7.693, 0.0, 0.0], [0.0, 10.879, 0.0], [1.268, 3.681, 42.497]], "species": ["Ru", "Ru", "Ru", "Ru", "Ru", "Ru", "Ru", "Ru", "Ru", "Ru", "Ru", "B", "B", "B", "B", "B", "B", "B", "B", "B", "B", "B", "Ru", "Ru", "Ru", "Ru", "Ru", "Ru", "Ru", "Ru", "Ru", "Ru", "Ru", "Si", "Si", "Si", "Si", "Si", "Si", "Si", "Si", "Si", "Si", "Si", "Ru", "Si", "Si", "Si", "Si", "Si", "Si", "Si", "Si", "Si", "Si", "Si", "Si", "Si", "Si", "Si", "Si", "Si", "Si", "Si", "Si", "Si", "Si", "Si", "Si", "Si", "Si", "Si", "Si", "Si", "Si", "Si", "Si", "Si", "Si", "Si", "Si", "Si", "Si", "Si", "Si", "Si", "Si", "Si", "Si", "Si", "Si", "Si", "Si", "Si", "Si", "Si", "Si", "Si", "Si", "Si", "Si", "Si", "Si", "Si", "Si", "Si", "Si", "Si", "Si", "Si", "Si", "Si", "Si", "Si", "Si", "Si", "Si", "Si", "Si", "Si", "Si", "Si", "Si", "Si", "Si", "Si", "Si", "Si", "Si", "Si", "Si", "Ru", "Ru", "Ru", "Ru", "Ru", "Ru", "Ru", "Ru", "Ru", "Ru", "Ru", "B", "B", "B", "B", "B", "B", "B", "B", "B", "B", "B", "B", "B", "B", "B", "B", "B", "B", "B", "B", "B", "B", "Ru", "Ru", "Ru", "Ru", "Ru", "Ru", "Ru", "Ru", "Ru", "Ru", "Ru", "B", "B", "B", "B", "B", "B", "B", "B", "B", "B", "B", "Ru", "Ru", "Ru", "Ru", "Ru", "Ru", "Ru", "Ru", "Ru", "Ru", "Ru", "B", "B", "B", "B", "B", "B", "B", "B", "B", "B", "B", "B", "B", "B", "B", "B", "B", "B", "B", "B", "B", "B", "Ru", "Ru", "Ru", "Ru", "Ru", "Ru", "Ru", "Ru", "Ru", "Ru", "Ru", "B", "B", "B", "B", "B", "B", "B", "B", "B", "B", "B", "Ru", "Ru", "Ru", "Ru", "Ru", "Ru", "Ru", "Ru", "Ru", "Ru", "Ru", "B", "B", "B", "B", "B", "B", "B", "B", "B", "B", "B", "B", "B", "B", "B", "B", "B", "B", "B", "B", "B", "B"], "cartesian_positions_angstrom": [[6.009, 7.643, -14.628], [0.413, 5.656, -14.641], [3.912, 9.622, -14.6], [2.504, 3.669, -14.613], [5.305, 4.654, -14.606], [3.207, 6.65, -14.631], [1.106, 8.639, -14.611], [7.401, 2.683, -14.594], [4.601, 1.703, -14.583], [6.702, 10.623, -14.594], [1.812, 0.714, -14.586], [7.668, 7.325, -13.234], [6.966, 4.319, -13.215], [5.577, 9.308, -13.179], [2.079, 5.334, -13.248], [4.153, 3.357, -13.18], [4.856, 6.304, -13.241], [1.36, 2.347, -13.185], [3.477, 0.381, -13.166], [6.235, 1.42, -13.168], [0.651, 10.301, -13.186], [2.753, 8.296, -13.214], [5.988, 7.587, -11.88], [0.425, 5.651, -11.906], [2.484, 3.691, -11.837], [5.323, 4.683, -11.803], [3.894, 9.576, -11.811], [7.416, 2.696, -11.768], [4.59, 1.728, -11.755], [1.103, 8.649, -11.815], [3.218, 6.644, -11.864], [6.71, 10.693, -11.797], [1.831, 0.692, -11.767], [4.907, 6.292, -10.101], [5.628, 9.26, -10.311], [7.662, 7.289, -10.294], [7.074, 4.443, -10.163], [4.106, 3.49, -10.188], [1.43, 2.315, -10.121], [2.038, 5.364, -10.208], [6.213, 1.538, -10.017], [3.516, 11.188, -10.111], [0.622, 10.344, -10.108], [2.719, 8.215, -10.102], [2.99, 6.368, -8.328], [5.814, 2.586, -7.757], [0.503, 6.656, -8.153], [5.324, 7.0, -7.832], [3.791, 10.379, -7.834], [3.769, 3.927, -7.862], [1.77, 2.702, -7.784], [5.762, 9.202, -8.069], [7.604, 4.142, -7.773], [0.3, 9.764, -7.798], [5.777, 6.58, -5.607], [5.846, 1.385, -5.747], [2.009, 6.812, -5.863], [1.881, 1.462, -5.768], [0.072, 0.03, -5.751], [0.066, 5.401, -5.746], [3.839, 0.216, -5.654], [3.828, 5.334, -5.816], [2.33, 8.553, -7.642], [0.0, 9.519, -3.846], [0.0, 4.08, -3.846], [3.846, 9.519, -3.846], [3.846, 4.08, -3.846], [1.923, 2.72, -3.846], [1.923, 8.159, -3.846], [5.77, 2.72, -3.846], [5.77, 8.159, -3.846], [1.923, 1.36, -1.923], [1.923, 6.8, -1.923], [5.77, 1.36, -1.923], [5.77, 6.8, -1.923], [3.846, 5.44, -1.923], [3.846, 0.0, -1.923], [0.0, 5.44, -1.923], [0.0, 0.0, -1.923], [3.846, 4.08, 0.0], [3.846, 9.519, 0.0], [0.0, 4.08, 0.0], [0.0, 9.519, 0.0], [5.77, 8.159, 0.0], [5.77, 2.72, 0.0], [1.923, 8.159, 0.0], [1.923, 2.72, 0.0], [5.77, 6.8, 1.923], [5.77, 1.36, 1.923], [1.923, 6.8, 1.923], [1.923, 1.36, 1.923], [0.0, 0.0, 1.923], [0.0, 5.44, 1.923], [3.846, 0.0, 1.923], [3.846, 5.44, 1.923], [0.0, 9.519, 3.846], [0.0, 4.08, 3.846], [3.846, 9.519, 3.846], [3.846, 4.08, 3.846], [1.923, 2.72, 3.846], [1.923, 8.159, 3.846], [5.77, 2.72, 3.846], [5.77, 8.159, 3.846], [1.924, 1.275, 5.669], [1.936, 6.852, 5.819], [5.71, 1.366, 5.755], [5.831, 6.792, 5.848], [3.827, 5.493, 5.793], [3.851, -0.025, 5.751], [0.055, 5.406, 5.762], [-0.037, 0.057, 5.711], [5.941, 8.299, 7.702], [3.622, 4.059, 7.649], [5.572, 2.724, 7.663], [7.681, 3.789, 7.542], [3.983, 9.577, 7.709], [1.928, 2.429, 7.657], [1.955, 8.321, 7.749], [7.534, 5.517, 9.08], [7.773, 9.794, 7.717], [1.652, 9.441, 9.992], [1.496, 6.946, 9.705], [5.444, 5.527, 9.941], [2.236, 1.536, 9.891], [3.936, 7.341, 9.816], [4.368, 10.314, 9.934], [3.161, 4.44, 9.95], [7.277, 0.232, 9.788], [5.263, 2.27, 9.941], [6.502, 8.211, 10.024], [0.201, 3.362, 10.121], [0.544, 8.036, 11.685], [3.324, 8.991, 11.683], [1.196, 0.162, 11.661], [3.977, 1.104, 11.617], [6.104, 9.978, 11.642], [4.751, 4.02, 11.688], [1.939, 3.129, 11.672], [2.677, 6.075, 11.674], [5.408, 7.049, 11.777], [6.789, 2.003, 11.707], [7.494, 5.121, 11.696], [4.449, 10.324, 13.024], [2.357, 1.448, 13.039], [1.667, 9.36, 13.048], [7.253, 0.408, 13.064], [5.158, 2.386, 13.061], [6.568, 8.352, 13.079], [3.082, 4.402, 13.055], [3.764, 7.367, 13.096], [0.241, 3.419, 13.026], [5.873, 5.37, 13.074], [0.979, 6.367, 13.037], [4.016, 1.1, 13.817], [1.236, 0.124, 13.845], [3.326, 9.018, 13.86], [6.12, 10.005, 13.837], [0.537, 8.04, 13.858], [4.742, 4.057, 13.859], [1.932, 3.101, 13.848], [6.835, 2.08, 13.861], [2.636, 6.052, 13.851], [5.432, 7.041, 13.912], [7.533, 5.071, 13.851], [5.874, 5.374, 15.238], [3.078, 4.39, 15.22], [0.274, 3.406, 15.212], [6.572, 8.364, 15.234], [3.766, 7.365, 15.244], [0.974, 6.374, 15.216], [7.272, 0.434, 15.223], [4.467, 10.332, 15.207], [1.677, 9.353, 15.22], [5.169, 2.4, 15.219], [2.374, 1.435, 15.209], [7.53, 5.06, 16.62], [4.733, 4.065, 16.621], [1.93, 3.086, 16.615], [0.537, 8.034, 16.615], [5.433, 7.039, 16.622], [2.63, 6.049, 16.621], [1.236, 0.123, 16.62], [6.123, 10.013, 16.619], [3.332, 9.022, 16.623], [6.83, 2.093, 16.616], [4.027, 1.103, 16.614], [5.873, 5.383, 18.019], [3.075, 4.396, 18.012], [0.278, 3.406, 18.009], [6.571, 8.35, 18.016], [3.773, 7.358, 18.02], [0.975, 6.375, 18.013], [7.27, 0.438, 18.011], [4.473, 10.33, 18.006], [1.675, 9.341, 18.011], [5.173, 2.415, 18.01], [2.374, 1.43, 18.006], [7.528, 5.061, 19.387], [4.732, 4.071, 19.388], [1.934, 3.085, 19.384], [0.534, 8.03, 19.387], [5.431, 7.039, 19.39], [2.632, 6.05, 19.388], [1.234, 0.116, 19.383], [6.129, 10.006, 19.385], [3.332, 9.015, 19.384], [6.829, 2.093, 19.384], [4.03, 1.106, 19.382], [5.862, 5.378, 20.188], [3.065, 4.389, 20.183], [0.268, 3.4, 20.181], [6.561, 8.345, 20.185], [3.764, 7.356, 20.188], [0.966, 6.367, 20.185], [7.261, 0.433, 20.182], [4.463, 10.324, 20.179], [1.666, 9.335, 20.181], [5.163, 2.411, 20.181], [2.365, 1.423, 20.178], [7.518, 5.054, 21.557], [4.72, 4.065, 21.558], [1.924, 3.078, 21.554], [0.526, 8.023, 21.555], [5.421, 7.034, 21.557], [2.622, 6.043, 21.557], [1.225, 0.112, 21.55], [6.12, 10.002, 21.553], [3.322, 9.014, 21.552], [6.82, 2.089, 21.554], [4.021, 1.1, 21.552], [5.861, 5.376, 22.952], [3.065, 4.388, 22.955], [0.269, 3.4, 22.954], [6.562, 8.343, 22.95], [3.763, 7.353, 22.95], [0.966, 6.364, 22.953], [7.261, 0.434, 22.947], [4.464, 10.325, 22.949], [1.666, 9.334, 22.947], [5.164, 2.412, 22.952], [2.366, 1.426, 22.949], [7.516, 5.055, 24.351], [4.72, 4.068, 24.352], [1.924, 3.082, 24.348], [0.525, 8.019, 24.343], [5.419, 7.03, 24.347], [2.621, 6.041, 24.349], [1.227, 0.114, 24.336], [6.122, 9.998, 24.34], [3.325, 9.01, 24.336], [6.82, 2.093, 24.345], [4.024, 1.104, 24.342], [5.859, 5.377, 25.734], [3.066, 4.388, 25.734], [0.267, 3.403, 25.728], [6.561, 8.34, 25.721], [3.763, 7.352, 25.717], [0.966, 6.364, 25.727], [7.262, 0.435, 25.709], [4.465, 10.323, 25.708], [1.667, 9.333, 25.702], [5.166, 2.414, 25.726], [2.366, 1.426, 25.718], [7.523, 5.063, 26.523], [4.733, 4.07, 26.527], [1.932, 3.091, 26.521], [0.538, 8.023, 26.513], [5.426, 7.033, 26.518], [2.633, 6.043, 26.521], [1.237, 0.118, 26.503], [6.136, 10.004, 26.509], [3.334, 9.012, 26.502], [6.833, 2.1, 26.518], [4.035, 1.113, 26.512]]}}], "notes_on_the_results": {"notes": ["in its cell the two crystals have mixed, so the interface isn't abrupt: the barrier there is that of the mixed layer found, and not of the contact's own crystal and face, and the interface energy includes the heat of that reaction, as far as this thin cell and short search let it go", "the search could add or remove atoms at the chemical potentials given, as if from a reservoir, and the interface energy includes what that gained; had the two crystals been their only source, with pure elements left over, the same cells would give 1.59 J/m², or less if those elements reacted in turn"]}, "run_times": ["structure search with the learned potential PET-MAD, 2 runs (274 to 316 atoms): 1,809 to 2,306 s each on 16 vCPUs (AMD EPYC).", "r²SCAN relaxation in our DFT code (274 atoms): 421 s on 16 vCPUs (AMD EPYC).", "r²SCAN single point in our DFT code (274 atoms): 1,139 s on 60 vCPUs (Intel Xeon)."]}